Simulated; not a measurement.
{"formula": "La5Pt2Bi", "space_group": "I4/mcm", "property": "magnetic ground state among collinear orders", "method": {"name": "r²SCAN", "program": "dft", "known_error": "On metals with no moment on V to Ni or in an f shell in our tests, it told rightly whether a magnet has a net moment or is an antiferromagnet in 4 of 7, gave moments to 7 of 18 that have no magnetic order, and made weak magnets' moments several times too large. Its competing phases and elements may have used any of our builds. Put on one zero, their energies agreed within 0.13 meV per atom in nine of ten, but about one magnetic run in fifty ended in another state."}, "notes": ["The moments are spins alone, and a site's is that within a sphere whose radius is about 0.4 of its atom's shortest bond.", "A label such as La1 counts that element's sites, in the structure's order.", "The values with spin–orbit coupling rest on a further run, with no atom moved and the spins started along c. All the others leave it out.", "The polarisation is averaged over about 0.1 eV."], "caution": "Some of these results are doubtful; see the notes after them.", "structure": {"cell": {"a": 8.305, "c": 14.155}, "sites": [["La", "4c", 0, 0, 0], ["La", "16l", 0.1548, 0.6548, 0.1351], ["Pt", "8h", 0.3561, 0.8561, 0], ["Bi", "4a", 0, 0, 0.25]], "relaxed_in": "r²SCAN", "starting_structure": "a calculated one from the Alexandria database"}, "values": {"magnetic_order": "ferromagnetic", "kind_of_order_is_decided_in_this_method": true, "net_moment_μB_per_formula_unit": 0.62, "magnetisation_T": 0.03, "site_moments_μB": {"La1": -0.04, "La2": 0.05}, "spin_polarisation_at_fermi_level_percent": 3, "with_spin_orbit": {"net_spin_moment_μB_per_formula_unit": 0.61}, "without_it_on_the_same_k_points": {"net_spin_moment_μB_per_formula_unit": 0.6}, "list_of_orders": [{"order": "parallel spins", "energy_meV_per_magnetic_atom": 0}, {"order": "no moments", "energy_meV_per_magnetic_atom": 4.1}]}, "ground_state": {"method": "r²SCAN", "program": "dft", "energy_above_hull_meV_per_atom": 23}, "notes_on_the_results": {"notes": ["By their coarse meshes of k-points, the list's energies can be several meV off.", "DFT often gives a metal weak moments that the real one lacks, so this one's may not be real.", "This is the lowest state found from eight collinear starts. The list's distances and energies, per La or Pt atom, are from rougher runs with fewer k-points, on the structure relaxed from parallel spins. With the two compared states relaxed and with the full k-points, the best other state lies 4.5 meV per La or Pt atom higher."]}}